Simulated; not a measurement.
{"formula": "BaZnSn", "space_group": "P6_3/mmc", "property": "Raman spectrum", "method": {"name": "harmonic modes at Γ, from force constants by perturbation theory in r²SCAN", "program": "The DFT code, with our own scripts for the modes and their symmetries", "known_error": "In our tests on 8 metals, half of 23 measured Raman lines were met within 2.1%, but three were 13 to 15% off."}, "notes": ["The lines' areas aren't calculated.", "The k-points can move a metal's low modes far: in our tests a denser mesh raised one by half in one metal, and made a large imaginary one real in another.", "The values leave out spin–orbit coupling."], "caution": "Some of these results are doubtful; see the notes after them.", "values": {"lines_allowed_by_symmetry": 2, "strongest_line_cm-1": null, "strongest_line_percent_of_area": null, "strongest_line_efficiency_1e-9_per_cm_per_sr": null, "total_efficiency_1e-9_per_cm_per_sr": null, "lines": [{"frequency_cm-1": 57, "symmetry": "E2g", "kinetic_energy_and_motion": "Sn 62%, Zn 38%"}, {"frequency_cm-1": 172, "symmetry": "E2g", "kinetic_energy_and_motion": "Zn 62%, Sn 38%"}], "optical_modes_by_where_symmetry_allows_them": {"Raman": "2E2g", "infrared": "2A2u + 2E1u", "neither Raman nor infrared": "2B1g + B2u + E2u"}}, "structure": {"cell": {"a": 4.692, "c": 9.977}, "sites": [["Ba", "2a", 0, 0, 0], ["Zn", "2c", "1/3", "2/3", 0.25], ["Sn", "2d", "1/3", "2/3", 0.75]], "relaxed_in": "r²SCAN", "starting_structure": "a measured one from the Crystallography Open Database"}, "ground_state": {"method": "r²SCAN", "program": "dft", "energy_above_hull_meV_per_atom": 0, "magnetic_order": "none"}, "notes_on_the_results": {"notes": ["In r²SCAN the crystal has no gap, so any laser would be in resonance.", "A separate calculation of its harmonic spectrum, by frozen waves, found no imaginary mode at its own wavevectors."]}, "run_times": {"this_property": ["r²SCAN DFPT Γ-point phonons with their ground state (6 atoms, 605 k-points): 2.9 min on 16 vCPUs (AMD EPYC)."]}}